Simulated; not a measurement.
{"formula": "TlNpSn2Cl8", "space_group": "P-1", "property": "magnetic ground state among collinear orders", "method": {"name": "r²SCAN+rVV10", "program": "dft", "known_error": "On compounds of Ce, Yb and the actinides in our tests, it told rightly whether a magnet has a net moment or is an antiferromagnet in 29 of 41, and gave moments to 30 of 43 that have no magnetic order."}, "notes": ["The moments are spins alone, and a site's is that within a sphere whose radius is about 0.4 of its atom's shortest bond.", "The values with spin–orbit coupling rest on a further run, with no atom moved and the spins started along c. All the others leave it out. A small change in an actinide's spin doesn't show that the coupling matters little.", "A partly filled 5f shell has several states in r²SCAN, and a calculation can end in one that is up to 0.1 eV per atom above the lowest, with another gap and another ranking of the magnetic orders.", "The moments on neptunium are the spins alone, without the orbital moment, which opposes the spin and is usually as large or larger. The real moments on neptunium, and their order, may be quite different, or they may vanish.", "r²SCAN puts the filled 5f levels of neptunium too high and the empty ones too low, so the real gap may be much wider than r²SCAN's, as it was by 1.5 to 2 eV in our tests of three dioxides.", "With spin–orbit coupling a gap in r²SCAN+rVV10 is usually too narrow, so it needn't be nearer the real one than the gap without."], "caution": "Some of these results are doubtful; see the notes after them.", "structure": {"cell": {"a": 6, "b": 6.67, "c": 9.258, "alpha": 83.93, "beta": 85.42, "gamma": 90.21}, "sites": [["Tl", "1a", 0, 0, 0], ["Np", "1b", 0, 0, 0.5], ["Sn", "2i", 0.532, 0.5095, 0.2411], ["Cl", "2i", 0.2295, 0.8309, 0.2777], ["Cl", "2i", 0.2602, 0.3487, 0.4675], ["Cl", "2i", 0.273, 0.8716, 0.7161], ["Cl", "2i", 0.252, 0.3843, 0.0802]], "relaxed_in": "r²SCAN+rVV10", "starting_structure": "a calculated one from the Alexandria database"}, "values": {"magnetic_order": "ferromagnetic", "kind_of_order_is_decided_in_this_method": false, "net_moment_μB_per_formula_unit": 4.0, "magnetisation_T": 0.13, "site_moments_μB": {"Np": 3.68}, "with_spin_orbit": {"sizes_of_spin_moments_μB": {"Np": 3.55}, "net_spin_moment_μB_per_formula_unit": 3.88}, "without_it_on_the_same_k_points": {"sizes_of_spin_moments_μB": {"Np": 3.68}, "net_spin_moment_μB_per_formula_unit": 4.0}, "list_of_orders": [{"order": "spins opposed in none of the Np–Np pairs at 6.00 Å, all at 6.67 Å and all at 9.26 Å", "energy_meV_per_magnetic_atom": -38}, {"order": "spins opposed in none of the Np–Np pairs at 6.00 Å, all at 6.67 Å and none at 9.26 Å", "energy_meV_per_magnetic_atom": -38}, {"order": "spins opposed in none of the Np–Np pairs at 6.00 Å, none at 6.67 Å and all at 9.26 Å", "energy_meV_per_magnetic_atom": -37}, {"order": "spins opposed in all of the Np–Np pairs at 6.00 Å, none at 6.67 Å and none at 9.26 Å", "energy_meV_per_magnetic_atom": -26}, {"order": "parallel spins", "energy_meV_per_magnetic_atom": 0}]}, "ground_state": {"method": "r²SCAN+rVV10", "program": "dft", "energy_above_hull_meV_per_atom": 85}, "notes_on_the_results": {"notes": ["By their coarse meshes of k-points, the list's energies can be several meV off.", "The magnetic order is undecided, since the lowest states are too close to rank with confidence. One of them has opposed spins and no net moment, and the values are for another.", "This is the lowest state found from 12 collinear starts. The list's distances and energies, per Np, are from rougher runs with fewer k-points, on the structure relaxed from parallel spins. With the full k-points, and relaxed only where that promised a gain, the best other state (spins opposed in none of the pairs at 6.00 Å, all at 6.67 Å and none at 9.26 Å) lies 0.1 meV per Np higher. The list leaves out further states, from −5.1 up.", "The rougher runs and the final ones disagree by far more than their k-points explain, so they probably reached different fillings of the orbitals. So the differences from parallel spins in the list aren't couplings of the spins, and the order is in doubt."]}}